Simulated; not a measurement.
{"series": "Ions by the loss of Br from GeBr2Iₙ, in the gas", "what_changes": "the number of I ligands, n", "about": "These values are gathered from the members' own records, and the series may have further members that aren't given here. A pair of members is compared in the methods that have both. The methods disagree on it if two put it in opposite orders, each by more than any stated margin, and it's otherwise too close to tell if one is within that margin. Signs are counted likewise. A percentage is null where the mean size is within the margin. Agreement between methods doesn't show that they're right.", "quantities": [{"quantity": "the threshold at 0 K of dissociative attachment, with the electron on what is lost, in eV", "methods_and_checks": ["A threshold is the least energy that an electron has to bring for the parts at rest, with no barrier or resonance calculated, and a negative one means that the step gives out energy. Single points in PySCF, in a triple-zeta basis with diffuse functions (quadruple zeta for CCSD(T)), on ωB97X-D3(BJ) structures, with a shared spin–orbit shift and, unless the value is vertical, zero-point energy. A member may never have been made. Each ion has the lowest form that any start reached. Other isomers weren't searched for, and may lie lower. Thresholds of attachment aren't checked against measurements."], "members": [{"member": "e⁻ + GeBr2 → GeBr + Br⁻", "ωB97M-V": 0.11, "PBE0-D3(BJ)": 0.2, "r²SCAN-D4": 0.19, "B2GP-PLYP-D3(BJ)": 0.2, "CCSD(T)": 0.1}, {"member": "e⁻ + GeBr2I → GeBrI + Br⁻", "ωB97M-V": -1.75, "PBE0-D3(BJ)": -1.56, "r²SCAN-D4": -1.53, "B2GP-PLYP-D3(BJ)": -1.64, "CCSD(T)": -1.74}, {"member": "e⁻ + GeBr2I2 → GeBrI2 + Br⁻", "ωB97M-V": -0.35, "PBE0-D3(BJ)": -0.33, "r²SCAN-D4": -0.44, "B2GP-PLYP-D3(BJ)": -0.26, "CCSD(T)": -0.29}], "agreement": {"margin": 0.05, "all methods": {"on_each_member's_sign": {"agree": 3, "disagree": 0}, "on_each_pair's_order": {"agree": 3, "disagree": 0}}, "PBE0-D3(BJ) against ωB97M-V": {"on_each_member's_sign": {"agree": 3, "disagree": 0}, "on_each_pair's_order": {"agree": 3, "disagree": 0}, "mean_difference": 0.1, "mean_absolute_difference_as_percent_of_the_mean_size": 13.6, "mean_absolute_difference_in_changes_between_members_as_percent_of_their_mean_size": 9.1}, "r²SCAN-D4 against ωB97M-V": {"on_each_member's_sign": {"agree": 3, "disagree": 0}, "on_each_pair's_order": {"agree": 3, "disagree": 0}, "mean_difference": 0.07, "mean_absolute_difference_as_percent_of_the_mean_size": 17.6, "mean_absolute_difference_in_changes_between_members_as_percent_of_their_mean_size": 16.7}, "B2GP-PLYP-D3(BJ) against ωB97M-V": {"on_each_member's_sign": {"agree": 3, "disagree": 0}, "on_each_pair's_order": {"agree": 3, "disagree": 0}, "mean_difference": 0.0967, "mean_absolute_difference_as_percent_of_the_mean_size": 13.1, "mean_absolute_difference_in_changes_between_members_as_percent_of_their_mean_size": 1.1}, "CCSD(T) against ωB97M-V": {"on_each_member's_sign": {"agree": 3, "disagree": 0}, "on_each_pair's_order": {"agree": 3, "disagree": 0}, "mean_difference": 0.02, "mean_absolute_difference_as_percent_of_the_mean_size": 3.6, "mean_absolute_difference_in_changes_between_members_as_percent_of_their_mean_size": 3.8}}}, {"quantity": "the threshold at 0 K of dissociative ionisation, in eV", "methods_and_checks": ["A threshold is the least energy that an electron has to bring for the parts at rest, with no barrier or resonance calculated, and a negative one means that the step gives out energy. Single points in PySCF, in a triple-zeta basis with diffuse functions (quadruple zeta for CCSD(T)), on ωB97X-D3(BJ) structures, with a shared spin–orbit shift and, unless the value is vertical, zero-point energy. A member may never have been made. Each ion has the lowest form that any start reached. Other isomers weren't searched for, and may lie lower. The check that follows covers only the members that are marked as within it. On 16 measured thresholds of dissociative ionisation (of halomethanes, three hydrides and three carbonyls), ωB97M-V is off by a mean of 0.25 eV (2.1%), which passes the limit of 3% that was set beforehand, as do its trends."], "members": [{"member": "e⁻ + GeBr2 → GeBr⁺ + Br + 2 e⁻", "ωB97M-V": 10.59, "PBE0-D3(BJ)": 10.8, "r²SCAN-D4": 10.91, "B2GP-PLYP-D3(BJ)": 10.69, "CCSD(T)": 10.67}, {"member": "e⁻ + GeBr2I → GeBrI⁺ + Br + 2 e⁻", "ωB97M-V": 10.75, "PBE0-D3(BJ)": 10.87, "r²SCAN-D4": 10.91, "B2GP-PLYP-D3(BJ)": 10.78, "CCSD(T)": 10.78}, {"member": "e⁻ + GeBr2I2 → GeBrI2⁺ + Br + 2 e⁻", "ωB97M-V": 10.68, "PBE0-D3(BJ)": 10.71, "r²SCAN-D4": 10.71, "B2GP-PLYP-D3(BJ)": 10.65, "CCSD(T)": 10.66}], "agreement": {"margin": 0.05, "all methods": {"on_each_member's_sign": {"agree": 3, "disagree": 0}, "on_each_pair's_order": {"agree": 1, "disagree": 1, "too_close_to_tell": 1}}, "PBE0-D3(BJ) against ωB97M-V": {"on_each_member's_sign": {"agree": 3, "disagree": 0}, "on_each_pair's_order": {"agree": 2, "disagree": 1}, "mean_difference": 0.12, "mean_absolute_difference_as_percent_of_the_mean_size": 1.1, "mean_absolute_difference_in_changes_between_members_as_percent_of_their_mean_size": 112.5}, "r²SCAN-D4 against ωB97M-V": {"on_each_member's_sign": {"agree": 3, "disagree": 0}, "on_each_pair's_order": {"agree": 1, "disagree": 1, "too_close_to_tell": 1}, "mean_difference": 0.17, "mean_absolute_difference_as_percent_of_the_mean_size": 1.6, "mean_absolute_difference_in_changes_between_members_as_percent_of_their_mean_size": 181.2}, "B2GP-PLYP-D3(BJ) against ωB97M-V": {"on_each_member's_sign": {"agree": 3, "disagree": 0}, "on_each_pair's_order": {"agree": 2, "disagree": 0, "too_close_to_tell": 1}, "mean_difference": 0.0333, "mean_absolute_difference_as_percent_of_the_mean_size": 0.5, "mean_absolute_difference_in_changes_between_members_as_percent_of_their_mean_size": 81.2}, "CCSD(T) against ωB97M-V": {"on_each_member's_sign": {"agree": 3, "disagree": 0}, "on_each_pair's_order": {"agree": 2, "disagree": 0, "too_close_to_tell": 1}, "mean_difference": 0.03, "mean_absolute_difference_as_percent_of_the_mean_size": 0.4, "mean_absolute_difference_in_changes_between_members_as_percent_of_their_mean_size": 62.5}}}, {"quantity": "the threshold at 0 K of dissociative attachment, with the electron on what remains, in eV", "methods_and_checks": ["A threshold is the least energy that an electron has to bring for the parts at rest, with no barrier or resonance calculated, and a negative one means that the step gives out energy. Single points in PySCF, in a triple-zeta basis with diffuse functions (quadruple zeta for CCSD(T)), on ωB97X-D3(BJ) structures, with a shared spin–orbit shift and, unless the value is vertical, zero-point energy. A member may never have been made. Each ion has the lowest form that any start reached. Other isomers weren't searched for, and may lie lower. Thresholds of attachment aren't checked against measurements."], "members": [{"member": "e⁻ + GeBr2 → GeBr⁻ + Br", "ωB97M-V": 2.02, "PBE0-D3(BJ)": 2.06, "r²SCAN-D4": 2.04, "B2GP-PLYP-D3(BJ)": 2.11, "CCSD(T)": 1.97}, {"member": "e⁻ + GeBr2I → GeBrI⁻ + Br", "ωB97M-V": -0.28, "PBE0-D3(BJ)": -0.08, "r²SCAN-D4": -0.03, "B2GP-PLYP-D3(BJ)": -0.12, "CCSD(T)": -0.25}, {"member": "e⁻ + GeBr2I2 → GeBrI2⁻ + Br", "ωB97M-V": -0.94, "PBE0-D3(BJ)": -0.76, "r²SCAN-D4": -0.77, "B2GP-PLYP-D3(BJ)": -0.75, "CCSD(T)": -0.83}], "agreement": {"margin": 0.05, "all methods": {"on_each_member's_sign": {"agree": 2, "disagree": 0, "too_close_to_tell": 1}, "on_each_pair's_order": {"agree": 3, "disagree": 0}}, "PBE0-D3(BJ) against ωB97M-V": {"on_each_member's_sign": {"agree": 3, "disagree": 0}, "on_each_pair's_order": {"agree": 3, "disagree": 0}, "mean_difference": 0.14, "mean_absolute_difference_as_percent_of_the_mean_size": 13.0, "mean_absolute_difference_in_changes_between_members_as_percent_of_their_mean_size": 5.4}, "r²SCAN-D4 against ωB97M-V": {"on_each_member's_sign": {"agree": 2, "disagree": 0, "too_close_to_tell": 1}, "on_each_pair's_order": {"agree": 3, "disagree": 0}, "mean_difference": 0.147, "mean_absolute_difference_as_percent_of_the_mean_size": 13.6, "mean_absolute_difference_in_changes_between_members_as_percent_of_their_mean_size": 7.8}, "B2GP-PLYP-D3(BJ) against ωB97M-V": {"on_each_member's_sign": {"agree": 3, "disagree": 0}, "on_each_pair's_order": {"agree": 3, "disagree": 0}, "mean_difference": 0.147, "mean_absolute_difference_as_percent_of_the_mean_size": 13.6, "mean_absolute_difference_in_changes_between_members_as_percent_of_their_mean_size": 3.4}, "CCSD(T) against ωB97M-V": {"on_each_member's_sign": {"agree": 3, "disagree": 0}, "on_each_pair's_order": {"agree": 3, "disagree": 0}, "mean_difference": 0.03, "mean_absolute_difference_as_percent_of_the_mean_size": 5.9, "mean_absolute_difference_in_changes_between_members_as_percent_of_their_mean_size": 5.4}}}]}